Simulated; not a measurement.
{"formula": "VRh6Sn", "space_group": "P4/mmm", "property": "orbital make-up of the electronic states", "method": {"name": "r²SCAN, with Löwdin's projections of the states", "program": "our DFT code", "known_error": "In our tests on 61 crystals, our DFT code and VASP agreed within 0.05 eV on a centre and 1 point on a share nine times in ten, but another choice of orbitals often changes a share by 10 to 60% of itself, and typically moves a centre by 0.1 eV, or by 0.3 for an early metal's d and 0.7 for a metal's p."}, "notes": ["Our DFT code projects the states on free atoms' orbitals, made orthogonal by Löwdin's method, and our own script averages over energy, so counts and shares are approximate.", "A shell's centre is the mean energy of the middle 80% of its filled states, over all its element's atoms, and its marks are the means around their 10% and 90% points. Its count includes its share of the bonds, so a formally empty shell has one too.", "Energies are from the Fermi level, and states are counted down to −12 eV, or −17 for V 3d, Sn 5s and Sn 5p. A shell may have gaps between its marks, so its centre is a mean and needn't be a level. Weight in a distant band can pull a mark far out, and the centre too.", "Densities of states are of both spins, and are converged to about 5%, except beside narrow peaks and in dips. Those at the Fermi level are averaged over about 0.1 eV, so beside a steep edge they take in its tail.", "The rest of the states lies in shells that aren't named, such as most elements' outer s, or in no orbital, as between the atoms. Most metals' empty p shells aren't projected on, so their neighbours' counts and shares take in part of that weight.", "These states are calculated without spin–orbit coupling, which would split Sn 5p."], "values": {"filled_shells": {"V 3d": {"electrons_per_atom": 3.7, "centre_eV": -2.36, "lower_mark_eV": -4.9, "upper_mark_eV": -0.6}, "Rh 4d": {"electrons_per_atom": 8.2, "centre_eV": -2.84, "lower_mark_eV": -5.1, "upper_mark_eV": -0.7}, "Sn 5s": {"electrons_per_atom": 1.3, "centre_eV": -8.17, "lower_mark_eV": -9.9, "upper_mark_eV": -1.4}, "Sn 5p": {"electrons_per_atom": 2.5, "centre_eV": -4.39, "lower_mark_eV": -6.2, "upper_mark_eV": -1.5}}, "states_at_the_fermi_level_per_eV_per_atom": 0.59, "mean_states_per_eV_per_atom_in_ranges_from_the_fermi_level": {"−1.5 to 0 eV": 1.25, "−0.3 to 0 eV": 0.74, "0 to 0.3 eV": 0.6, "0 to 1.5 eV": 0.94}, "shares_at_the_fermi_level_percent": {"Rh 4d": 72, "V 3d": 12, "Sn 5p": 3, "Sn 5s": 1, "the rest": 13}, "states_at_the_fermi_level_per_eV_per_atom_of_its_element": {"V 3d": 0.58, "Rh 4d": 0.56, "Sn 5s": 0.03, "Sn 5p": 0.12}}, "structure": {"cell": {"a": 3.845, "c": 7.715}, "sites": [["V", "1a", 0, 0, 0], ["Rh", "1c", 0.5, 0.5, 0], ["Rh", "1d", 0.5, 0.5, 0.5], ["Rh", "4i", 0, 0.5, 0.2344], ["Sn", "1b", 0, 0, 0.5]], "relaxed_in": "r²SCAN", "starting_structure": "a calculated one from the Alexandria database"}, "ground_state": {"method": "r²SCAN", "program": "our DFT code", "energy_above_hull_meV_per_atom": 0, "magnetic_order": "none"}, "notes_on_the_results": {"notes": ["Within 1.5 eV of the Fermi level the density of states, per eV and atom and averaged over about 0.1 eV, is highest (1.80) at −1.10 eV. Within 1.5 eV of the Fermi level it is lowest (0.57) at +0.35 eV."]}, "run_times": {"this_property": ["Our DFT code, r²SCAN single point with density of states (8 atoms, 405 k-points, 2,601-point k-mesh for the density of states): 9 s on 16 vCPUs (AMD EPYC)."]}}